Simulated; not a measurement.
{"material": "Zn(0001) on Mo₂C(111) (ζ-Fe₂N structure)", "family": "metal films on conducting carbides and nitrides", "design": {"metal": "Zn(0001)", "substrate": "Mo2C(111)"}, "interface": "Zn(0001) on Mo₂C(111) (ζ-Fe₂N structure)", "metal_structure": "hcp", "model": "A clean film on a clean face, at 0 K. It is strained to a common cell with at least six of its atoms to a layer, and never to a smaller one or a multiple of that, even where the two lattices match, so it usually meets the face at many different sites. The work of adhesion is the work to part them, or twice the metal's surface energy if that is less. The contact angle follows from it by the Young–Dupré equation.", "method": "r²SCAN+rVV10 with PAW at 450 eV, in the DFT code. The learned potential PET-MAD searched for the face's reconstruction and the film's placing, and DFT relaxed the lowest that it found, with the ceramic's lower half held and the film's outer layers rigid. There is no dipole correction. Each material's crystal and surface energy, and an insulator's band edges, were calculated once beforehand, and aren't among this design's timed runs.", "check_against_measurements": {"summary": "The work of adhesion was compared with published wetting, mostly read at second hand (Samsonov 1980, Xiao 1996, Nicholas 1998, Frage 2002, and others). Nearly all is of liquid drops, whose works were divided by 0.78, the median ratio of the liquids' measured tensions to the calculated surface energies. Only six pairs on these crystals were scored, too few for a verdict. Changes between Ag, Cu, Co and Ni on TiN were 0.89 J/m² off, against 1.68 for predicting none. The one change of substrate was 2.7 J/m² off, against a single doubtful angle for Co on ZrN, so the least change is supported only for a change of metal. On TiN and TiC, Ag, Cu, Co and Sn came out 0.5 to 1.2 J/m² too high. Pairs that reacted in the laboratory or were disputed were left out, though some are allowed here, such as Co on TiC. The angle was not scored, and the height is unchecked. Those six are all on the rock salt structure. Two that were found later, Cu on Mo₂C and Ag on Ti₂SnC, were missed by 0.1 and 0.2 J/m². The second was calculated to wet fully, so its value is just twice silver's surface energy. The other structures are unchecked, as are films of Sb, Bi and compounds.", "properties": {"work of adhesion": {"bar": "missed, with an error in a change of 1.30 J/m² where at most 0.45 was allowed, on 4 independent changes where 8 were needed", "least_change_taken_as_resolved": "1.5 J/m²"}}}, "caution": "Some of these results are doubtful; see the notes after them.", "work_of_adhesion_J_per_m2": 1.15, "work_to_part_J_per_m2": 2.53, "work_to_part_before_sides_relax_J_per_m2": 3.63, "work_to_part_by_PET_MAD_J_per_m2": 2.28, "given_back_as_sides_relax_J_per_m2": {"film": 0.83, "ceramic": 0.28}, "contact_angle_degrees": 0, "metal_surface_energy_J_per_m2": 0.58, "ceramic_surface_energy_mean_of_both_faces_J_per_m2": 3.09, "first_layer_above_highest_ceramic_atom_angstrom": 1.49, "first_layer_to_nearest_ceramic_atom": {"Zn–Mo": {"least_angstrom": 2.54, "mean_angstrom": 2.74, "film_atoms": 17, "film_atoms_near_the_least": 16, "near_means_within_angstrom": 0.35}, "Zn–C": {"least_angstrom": 2.18, "mean_angstrom": 3.08, "film_atoms": 17, "film_atoms_near_the_least": 3, "near_means_within_angstrom": 0.35}}, "in_the_top_angstrom_of_a_cell_of_the_bare_face": "3 Mo and 2 C", "area_angstrom2": 98.0, "film_principal_strains": [0.0143, -0.0425], "angle_as_laid_between_film_shortest_in_plane_bond_and_face_shortest_repeat_degrees": 18.1, "k_mesh": [4, 2, 1], "crystals": ["Mo₂C is indexed in Pbcn, with a = 4.718 Å, b = 6.040 Å, c = 5.197 Å, as DFT relaxed it. It started from the Materials Project's entry mp-1552, which PET-MAD relaxed first."], "structure_relaxed_by_PET_MAD": {"cell_angstrom": [[7.02, 0.0, 0.0], [0.677, 13.955, 0.0], [0.0, 0.0, 28.711]], "elements": ["Mo", "Mo", "Mo", "Mo", "Mo", "Mo", "C", "C", "C", "C", "Mo", "Mo", "Mo", "Mo", "C", "C", "C", "C", "Mo", "Mo", "Mo", "Mo", "Mo", "Mo", "Mo", "Mo", "Mo", "Mo", "Mo", "Mo", "C", "C", "C", "C", "Mo", "Mo", "Mo", "Mo", "C", "C", "C", "C", "Mo", "Mo", "Mo", "Mo", "Mo", "Mo", "Mo", "Mo", "Mo", "Mo", "Mo", "Mo", "C", "C", "C", "C", "Mo", "Mo", "Mo", "Mo", "C", "C", "C", "C", "Mo", "Mo", "Mo", "Mo", "Mo", "Mo", "Zn", "Zn", "Zn", "Zn", "Zn", "Zn", "Zn", "Zn", "Zn", "Zn", "Zn", "Zn", "Zn", "Zn", "Zn", "Zn", "Zn", "Zn", "Zn", "Zn", "Zn", "Zn", "Zn", "Zn", "Zn", "Zn", "Zn", "Zn", "Zn", "Zn", "Zn", "Zn", "Zn", "Zn", "Zn", "Zn", "Zn", "Zn", "Zn", "Zn", "Zn", "Zn", "Zn", "Zn", "Zn", "Zn", "Zn", "Zn", "Zn", "Zn", "Zn", "Zn", "Zn", "Zn", "Zn", "Zn", "Zn", "Zn", "Zn", "Zn", "Zn", "Zn", "Zn", "Zn", "Zn", "Zn", "Zn", "Zn"], "positions_angstrom": [[2.748, 0.836, 5.5], [6.596, 7.814, 5.5], [5.554, 0.463, 6.064], [2.382, 7.441, 6.064], [4.606, 5.487, 6.278], [1.435, 12.465, 6.278], [4.188, 2.102, 6.064], [1.017, 9.079, 6.064], [2.575, 5.328, 6.086], [6.423, 12.306, 6.086], [0.549, 5.262, 6.608], [4.397, 12.239, 6.608], [2.688, 3.382, 6.91], [6.536, 10.36, 6.91], [0.608, 3.217, 6.891], [4.456, 10.195, 6.891], [6.092, 6.743, 7.039], [2.92, 13.72, 7.039], [5.583, 3.144, 7.264], [2.412, 10.121, 7.264], [0.728, 1.204, 7.472], [4.576, 8.181, 7.472], [3.727, 0.91, 8.03], [0.555, 7.887, 8.03], [2.688, 6.031, 8.271], [6.536, 13.009, 8.271], [5.586, 5.739, 8.809], [2.415, 12.717, 8.809], [0.778, 3.809, 9.06], [4.626, 10.786, 9.06], [0.285, 0.193, 9.286], [4.134, 7.17, 9.286], [5.719, 3.682, 9.286], [2.548, 10.659, 9.286], [3.641, 3.549, 9.51], [7.489, 10.526, 9.51], [5.892, 1.663, 9.876], [2.721, 8.64, 9.917], [3.818, 1.517, 10.063], [0.64, 8.488, 10.079], [2.192, 4.999, 10.069], [6.051, 11.961, 10.06], [1.733, 1.388, 10.234], [5.583, 8.344, 10.292], [0.743, 6.439, 10.59], [4.617, 13.413, 10.542], [3.652, 6.142, 11.063], [7.532, 13.088, 11.035], [5.819, 4.312, 11.327], [2.701, 11.266, 11.322], [1.788, 3.966, 11.866], [5.632, 10.923, 11.852], [3.967, 2.019, 12.088], [0.782, 9.026, 12.113], [7.31, 5.365, 12.384], [4.176, 12.36, 12.341], [1.892, 1.935, 12.283], [5.734, 8.871, 12.359], [6.836, 1.786, 12.469], [3.666, 8.753, 12.508], [5.82, 6.846, 12.843], [2.692, 13.875, 12.735], [3.786, 6.768, 13.169], [7.698, 13.739, 13.129], [5.338, 3.162, 13.096], [2.274, 10.187, 13.107], [1.732, 6.605, 13.251], [5.668, 13.595, 13.115], [3.925, 4.68, 13.482], [0.817, 11.658, 13.502], [6.744, 4.258, 14.05], [3.541, 11.517, 14.123], [5.5, 8.098, 16.224], [3.124, 7.179, 15.539], [7.349, 6.647, 15.492], [5.854, 9.846, 14.42], [3.618, 9.691, 16.142], [8.404, 8.974, 14.777], [6.104, 12.357, 15.498], [3.836, 12.271, 16.636], [8.394, 11.174, 16.126], [6.832, 15.323, 15.188], [4.247, 14.505, 15.116], [8.898, 13.577, 15.316], [7.595, 17.508, 16.529], [4.885, 17.031, 15.692], [2.523, 16.412, 14.394], [5.793, 19.462, 15.83], [2.781, 18.709, 15.538], [6.514, 8.982, 18.496], [3.93, 8.139, 18.382], [8.499, 7.307, 18.434], [6.938, 11.481, 18.225], [4.516, 10.654, 18.554], [8.954, 9.803, 18.294], [7.507, 13.925, 17.493], [5.134, 13.26, 18.571], [2.353, 12.401, 18.65], [8.154, 16.183, 18.61], [5.581, 15.579, 17.692], [3.033, 14.719, 17.579], [8.704, 18.787, 18.45], [6.063, 17.993, 18.58], [3.619, 17.082, 18.426], [6.027, 6.472, 18.152], [4.092, 19.612, 17.863], [5.455, 7.935, 20.841], [2.938, 7.114, 20.841], [7.44, 6.293, 20.841], [5.988, 10.398, 20.841], [3.47, 9.577, 20.841], [7.972, 8.756, 20.841], [6.52, 12.86, 20.841], [4.003, 12.039, 20.841], [8.505, 11.218, 20.841], [7.052, 15.323, 20.841], [4.535, 14.502, 20.841], [9.037, 13.681, 20.841], [7.585, 17.786, 20.841], [5.067, 16.965, 20.841], [2.55, 16.144, 20.841], [5.6, 19.427, 20.841], [3.082, 18.606, 20.841], [6.472, 9.029, 23.211], [3.954, 8.208, 23.211], [8.457, 7.388, 23.211], [7.004, 11.492, 23.211], [4.487, 10.671, 23.211], [8.989, 9.85, 23.211], [7.536, 13.955, 23.211], [5.019, 13.134, 23.211], [2.502, 12.313, 23.211], [8.069, 16.417, 23.211], [5.552, 15.596, 23.211], [3.034, 14.776, 23.211], [8.601, 18.88, 23.211], [6.084, 18.059, 23.211], [3.566, 17.238, 23.211], [5.939, 6.567, 23.211], [4.099, 19.701, 23.211]]}, "structure_relaxed_by_DFT": {"cell_angstrom": [[7.02, 0.0, 0.0], [0.677, 13.955, 0.0], [0.0, 0.0, 28.711]], "elements": ["Mo", "Mo", "Mo", "Mo", "Mo", "Mo", "C", "C", "C", "C", "Mo", "Mo", "Mo", "Mo", "C", "C", "C", "C", "Mo", "Mo", "Mo", "Mo", "Mo", "Mo", "Mo", "Mo", "Mo", "Mo", "Mo", "Mo", "C", "C", "C", "C", "Mo", "Mo", "Mo", "Mo", "C", "C", "C", "C", "Mo", "Mo", "Mo", "Mo", "Mo", "Mo", "Mo", "Mo", "Mo", "Mo", "Mo", "Mo", "C", "C", "C", "C", "Mo", "Mo", "Mo", "Mo", "C", "C", "C", "C", "Mo", "Mo", "Mo", "Mo", "Mo", "Mo", "Zn", "Zn", "Zn", "Zn", "Zn", "Zn", "Zn", "Zn", "Zn", "Zn", "Zn", "Zn", "Zn", "Zn", "Zn", "Zn", "Zn", "Zn", "Zn", "Zn", "Zn", "Zn", "Zn", "Zn", "Zn", "Zn", "Zn", "Zn", "Zn", "Zn", "Zn", "Zn", "Zn", "Zn", "Zn", "Zn", "Zn", "Zn", "Zn", "Zn", "Zn", "Zn", "Zn", "Zn", "Zn", "Zn", "Zn", "Zn", "Zn", "Zn", "Zn", "Zn", "Zn", "Zn", "Zn", "Zn", "Zn", "Zn", "Zn", "Zn", "Zn", "Zn", "Zn", "Zn", "Zn", "Zn", "Zn", "Zn"], "positions_angstrom": [[2.748, 0.836, 5.5], [6.596, 7.814, 5.5], [5.554, 0.463, 6.064], [2.382, 7.441, 6.064], [4.606, 5.487, 6.278], [1.435, 12.465, 6.278], [4.188, 2.102, 6.064], [1.017, 9.079, 6.064], [2.575, 5.328, 6.086], [6.423, 12.306, 6.086], [0.549, 5.262, 6.608], [4.397, 12.239, 6.608], [2.688, 3.382, 6.91], [6.536, 10.36, 6.91], [0.608, 3.217, 6.891], [4.456, 10.195, 6.891], [6.092, 6.743, 7.039], [2.92, 13.72, 7.039], [5.583, 3.144, 7.264], [2.412, 10.121, 7.264], [0.728, 1.204, 7.472], [4.576, 8.181, 7.472], [3.727, 0.91, 8.03], [0.555, 7.887, 8.03], [2.688, 6.031, 8.271], [6.536, 13.009, 8.271], [5.586, 5.739, 8.809], [2.415, 12.717, 8.809], [0.778, 3.809, 9.06], [4.626, 10.786, 9.06], [0.285, 0.193, 9.286], [4.134, 7.17, 9.286], [5.719, 3.682, 9.286], [2.548, 10.659, 9.286], [3.641, 3.549, 9.51], [7.489, 10.526, 9.51], [5.9, 1.664, 9.868], [2.731, 8.643, 9.906], [3.819, 1.525, 10.064], [0.641, 8.499, 10.077], [2.187, 4.986, 10.088], [6.041, 11.948, 10.08], [1.727, 1.394, 10.269], [5.573, 8.346, 10.331], [0.747, 6.438, 10.571], [4.602, 13.402, 10.522], [3.658, 6.142, 11.077], [7.532, 13.086, 11.038], [5.814, 4.351, 11.312], [2.676, 11.312, 11.298], [1.774, 4.004, 11.875], [5.636, 10.963, 11.88], [3.957, 2.045, 12.075], [0.786, 9.034, 12.111], [7.298, 5.397, 12.377], [4.151, 12.387, 12.34], [1.884, 1.963, 12.3], [5.735, 8.901, 12.382], [6.822, 1.802, 12.422], [3.666, 8.762, 12.472], [5.813, 6.876, 12.865], [2.69, 13.906, 12.759], [3.767, 6.791, 13.166], [7.685, 13.758, 13.108], [5.341, 3.199, 13.067], [2.247, 10.183, 13.069], [1.704, 6.638, 13.266], [5.648, 13.65, 13.086], [3.915, 4.686, 13.478], [0.811, 11.678, 13.49], [6.772, 4.247, 14.028], [3.522, 11.435, 14.047], [5.518, 8.009, 15.973], [3.08, 7.153, 15.609], [7.428, 6.503, 15.638], [5.882, 10.013, 14.501], [3.67, 9.646, 16.034], [8.321, 8.934, 14.816], [6.267, 12.598, 15.548], [3.939, 12.25, 16.469], [8.47, 11.146, 16.08], [6.849, 15.316, 15.114], [4.286, 14.56, 15.121], [8.965, 13.563, 15.322], [7.608, 17.439, 16.442], [4.912, 17.04, 15.683], [2.497, 16.368, 14.432], [5.788, 19.45, 15.819], [2.819, 18.645, 15.518], [6.518, 9.018, 18.211], [3.961, 8.157, 18.193], [8.486, 7.323, 18.186], [6.999, 11.511, 18.189], [4.55, 10.666, 18.385], [8.992, 9.811, 18.25], [7.581, 13.961, 17.45], [5.177, 13.248, 18.391], [2.429, 12.372, 18.468], [8.19, 16.194, 18.49], [5.634, 15.598, 17.691], [3.102, 14.702, 17.556], [8.697, 18.793, 18.291], [6.09, 18.0, 18.41], [3.623, 17.101, 18.267], [6.013, 6.514, 18.173], [4.125, 19.618, 17.989], [5.48, 7.924, 20.625], [2.963, 7.103, 20.625], [7.465, 6.282, 20.625], [6.012, 10.386, 20.625], [3.495, 9.565, 20.625], [7.998, 8.744, 20.625], [6.545, 12.849, 20.625], [4.028, 12.028, 20.625], [8.53, 11.207, 20.625], [7.077, 15.312, 20.625], [4.56, 14.491, 20.625], [9.062, 13.67, 20.625], [7.61, 17.774, 20.625], [5.092, 16.953, 20.625], [2.575, 16.132, 20.625], [5.625, 19.416, 20.625], [3.107, 18.595, 20.625], [6.497, 9.018, 22.996], [3.979, 8.197, 22.996], [8.482, 7.376, 22.996], [7.029, 11.481, 22.996], [4.512, 10.66, 22.996], [9.014, 9.839, 22.996], [7.562, 13.943, 22.996], [5.044, 13.122, 22.996], [2.527, 12.302, 22.996], [8.094, 16.406, 22.996], [5.576, 15.585, 22.996], [3.059, 14.764, 22.996], [8.626, 18.869, 22.996], [6.109, 18.048, 22.996], [3.592, 17.227, 22.996], [5.964, 6.555, 22.996], [4.124, 19.69, 22.996]]}, "work_of_adhesion_is_capped": "The calculated work to part is larger than the metal's own work of cohesion, so the work of adhesion is the latter. The work to part is the interface's, and a margin of under about 0.1 J/m² doesn't settle which would break first.", "notes_on_the_results": {"warnings": ["The first layer has been pulled out of shape. For 1 of its 17 Zn, the nearest atom of the film's other layers is 3.89 Å away, against 2.78 Å as it was laid. Parting the film just behind that layer wasn't calculated.", "In every placing that PET-MAD tried, some atom left its layer, so this interface is not abrupt."]}, "run_times": ["search of a film's placings with PET-MAD (140 atoms): 152 s on 16 vCPUs (AMD EPYC).", "r²SCAN+rVV10 relaxation of a slab, 5 runs (68 to 140 atoms): 47 to 679 s each on 16 vCPUs (AMD EPYC)."]}